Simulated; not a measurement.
{"formula": "BaWO4", "space_group": "I4_1/a", "property": "the optical frequencies, with the atoms that move in each", "method": {"name": "lattice dynamics at Γ, starting from the crystal as relaxed in PBE0", "program": "our DFT code", "run_in": "PBE0", "as_run": ["Our DFT code calculated the vibrations at Γ by perturbation theory in PBE0, for the relaxed crystal. The force constants come from a coarser k-mesh than usual, and are corrected by the change that r²SCAN shows between the two."], "in_general": "The harmonic frequencies at the zone centre of the primitive cell are calculated in the ground state's own method and magnetic order, for a metal or an insulator. They leave out the longitudinal shift, anharmonicity and the rest of the zone, so they can't show that a crystal is stable. Against 15 or more crystals' measurements, r²SCAN's and HSE06's highest frequency was typically 2 or 3% off, more if soft. Our DFT code gives the force constants, or VASP the forces on displaced atoms, from which our own scripts take them. The scripts impose the crystal's symmetry and the acoustic sum rule, and find the modes."}, "notes": ["Our DFT code calculated the vibrations at Γ by perturbation theory in PBE0, for the relaxed crystal. The force constants come from a coarser k-mesh than usual, and are corrected by the change that r²SCAN shows between the two."], "values": {"lowest_optical_vibration_at_Γ_in_cm⁻¹": 64, "highest_vibration_at_Γ_without_the_longitudinal_shift_in_cm⁻¹": 959}, "structure": {"origin_choice": 2, "cell": {"a": 5.654, "c": 12.707}, "sites": [["Ba", "4a", 0, 0.25, 0.125], ["W", "4b", 0, 0.25, 0.625], ["O", "16f", 0.1233, 0.0203, 0.703]], "relaxed_in": "PBE0", "starting_structure": "a calculated one from the Materials Project"}, "notes_on_the_results": {"notes": ["Optical vibrations at Γ in cm⁻¹, each with the element that has the largest share of its kinetic energy: 64 (73% W), 79 (×2, 44% W), 97 (×2, 59% Ba), 104 (×2, 52% Ba), 108 (64% Ba), 124 (89% Ba), 130 (×2, 78% O), 156 (100% O), 190 (×2, 91% O), 210 (100% O), 274 (89% O), 304 (×2, 87% O), 328 (99% O), 333 (100% O), 356 (×2, 92% O), 357 (96% O), 381 (99% O), 387 (100% O), 809 (×2, 88% O), 815 (89% O), 821 (×2, 87% O), 846 (87% O), 959 (100% O), 959 (100% O). In a polar crystal these are the transverse frequencies.", "Each element's frequency in cm⁻¹, if one of its atoms moved in every primitive cell, all in step, with the other atoms held, as a root mean square over sites and directions: Ba 97, W 313 and O 526. The root mean square of all the frequencies at Γ, with the three acoustic ones as zero, is 450 cm⁻¹."]}, "run_times": {"this_calculation": ["Our DFT code, PBE0 DFPT Γ-point phonons with their ground state (12 atoms, 3×3×3 k-mesh): 6.4 min on 16 vCPUs (AMD EPYC).", "Our DFT code, r²SCAN DFPT Γ-point phonons with their ground state, 2 runs (12 atoms): 36 s (3×3×3 k-mesh) and 83 s (4×4×4 k-mesh) on 16 vCPUs (AMD EPYC).", "Together these used 2.2 vCPU-hours."]}}